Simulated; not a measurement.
{"formula": "VPd6Pt2", "space_group": "Fmmm", "property": "optical response and colour of a metal", "method": {"name": "r²SCAN", "program": "dft", "known_error": "In our tests on 21 metals, its reflectance near 633 nm missed the measured one by 4 percentage points in the median, but by 19 to 28 in copper, TiN and AuAl₂, and in an earlier test by 38 in VN."}, "notes": ["The spectrum is that of independent particles, without local fields or spin–orbit coupling. The free electrons' damping isn't calculated, but taken as 0.1 eV. The transitions between bands are smeared by 0.1 eV, and their lifetimes, which would smooth peaks and dips, are left out.", "A reflectance is a flat surface's at normal incidence, and the colour is that of its mirror reflection in daylight. They and ε are means over polarisations. The film is free-standing and has that mean ε, and the sunlight is AM1.5G. The sphere is far smaller than the wavelength, and a value for a range is a mean over photon energy.", "The lowest plasmon is taken as the first energy at which ε₁ rises through zero with an ε₂ under 2, or under 5 if that zero is sharp."], "values": {"unscreened_plasma_energy_of_free_electrons_eV": 4.71, "least_unscreened_plasma_energy_over_polarisations_eV": 4.52, "polarisation_of_plasmon_and_onset": "along c", "lowest_plasmon_eV": null, "interband_onset_eV": null, "reflectance_percent": {"450 nm": 73, "550 nm": 75, "633 nm": 76, "650 nm": 76}, "permittivity_at_633_nm": {"ε1": -24, "ε2": 31}, "interband_ε2": {"0.5 eV": 103, "0.75 eV": 88, "1 eV": 93, "1.25 eV": 68, "1.5 eV": 51, "2 eV": 29, "3 eV": 11, "5 eV": 4.9}, "plasmonic_quality_−ε1/ε2_at_633_nm": 0.79, "colour_CIELAB": {"L*": 89, "a*": 1, "b*": 2, "C*": 2}, "sunlight_absorbed_by_an_opaque_piece_percent": 25, "daylight_through_a_10_nm_film_percent": 14, "width_of_hyperbolic_range_eV": 0.0, "absorption_of_a_small_sphere_in_water_um2_per_um3": {"400 to 700 nm": 9.8, "700 to 1350 nm": 2.1}, "mean_interband_ε2_from_800_to_2500_nm": 80}, "structure": {"cell": {"a": 3.86, "b": 11.736, "c": 11.686}, "sites": [["V", "4a", 0, 0, 0], ["Pd", "8i", 0, 0, 0.3363], ["Pd", "16m", 0, 0.1649, 0.1637], ["Pt", "8h", 0, 0.3412, 0]], "relaxed_in": "r²SCAN", "starting_structure": "a guess, made by putting other elements into another crystal's structure, and relaxing or resizing it with learned potentials"}, "ground_state": {"method": "r²SCAN", "program": "dft", "energy_above_hull_meV_per_atom": 2, "magnetic_order": "none"}, "notes_on_the_results": {"notes": ["The free electrons' plasma energy is 4.71 eV (4.5 along a, 4.5 along b and 5.1 along c). The plasmon is given for light polarised along c, where the crystal conducts best. That polarisation's ε₁ first rises through zero at 7.95 eV, but with an ε₂ of 2.1 that is too damped to count as a plasmon. With such a loss a zero counts only if its width is under a fifth of its energy, and this one's width is 3.28 eV. That polarisation has no plasmon up to 24 eV.", "For light polarised along c, the ε₂ of the transitions between bands is already over 1 at 0.3 eV, the lowest energy that is looked at, so no onset is given.", "The absorption of a small sphere of it in water has no strong, clear peak between 0.5 and 5 eV, but rises to 108 μm² per μm³ by 5 eV. The sphere's plasmon needs ε₁ near −3.5 and a small ε₂.", "From 0.84 eV to 1.02 eV, ε₁ is negative for one polarisation and positive for another, and that is the widest of several such stretches. But to count as hyperbolic it has to be larger in size than ε₂ in both, and no such range is 0.05 eV wide. Within that stretch it comes nearest at 0.92 eV, where ε is 5.4 + 87i along a, 6.5 + 86i along b and −12 + 98i along c."]}, "run_times": {"this_property": ["r²SCAN single point with independent-particle optics (9 atoms, 648 k-points, 167 bands, k·p interpolation between the k-points): 3.6 min on 4 vCPUs (AMD EPYC)."]}}